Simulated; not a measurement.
{"formula": "Nb6VFe", "space_group": "I4/mmm", "property": "orbital make-up of the electronic states", "method": {"name": "r²SCAN, with Löwdin's projections of the states", "program": "our DFT code", "known_error": "In our tests on 61 crystals, our DFT code and VASP agreed within 0.05 eV on a centre and 1 point on a share nine times in ten, but another choice of orbitals often changes a share by 10 to 60% of itself, and typically moves a centre by 0.1 eV, or by 0.3 for an early metal's d and 0.7 for a metal's p."}, "notes": ["Our DFT code projects the states on free atoms' orbitals, made orthogonal by Löwdin's method, and our own script averages over energy, so counts and shares are approximate.", "A shell's centre is the mean energy of the middle 80% of its filled states, over all its element's atoms, and its marks are the means around their 10% and 90% points. Its count includes its share of the bonds, so a formally empty shell has one too.", "Energies are from the Fermi level, and states are counted down to −12 eV, or −17 for Nb 4d and V 3d. A shell may have gaps between its marks, so its centre is a mean and needn't be a level. Weight in a distant band can pull a mark far out, and the centre too.", "Densities of states are of both spins, and are converged to about 5%, except beside narrow peaks and in dips. Those at the Fermi level are averaged over about 0.1 eV, so beside a steep edge they take in its tail.", "The rest of the states lies in shells that aren't named, such as most elements' outer s, or in no orbital, as between the atoms. Most metals' empty p shells aren't projected on, so their neighbours' counts and shares take in part of that weight.", "The remaining notes are on the crystal's structure and ground state.", "r²SCAN puts the magnetic metals Cr, Fe and Co too low in energy beside many of their compounds, so one that has been made can seem unstable, most of all where that element is among its competing phases.", "r²SCAN can give a metal moments that are too large, or that the real one lacks, and can choose the wrong order."], "structure": {"cell": {"a": 4.563, "c": 12.783}, "sites": [["Nb", "4e", 0, 0, 0.2465], ["Nb", "8g", 0, 0.5, 0.1196], ["V", "2a", 0, 0, 0], ["Fe", "2b", 0, 0, 0.5]], "relaxed_in": "r²SCAN", "starting_structure": "a calculated one from the Alexandria database"}, "values": {"filled_shells": {"Nb 4d": {"electrons_per_atom": 4.3, "centre_eV": -1.88, "lower_mark_eV": -3.6, "upper_mark_eV": -0.4}, "V 3d": {"electrons_per_atom": 3.9, "centre_eV": -1.37, "lower_mark_eV": -3.1, "upper_mark_eV": -0.3}, "Fe 3d": {"electrons_per_atom": 6.7, "centre_eV": -2.07, "lower_mark_eV": -3.4, "upper_mark_eV": -0.6}}, "states_at_the_fermi_level_per_eV_per_atom": 0.87, "mean_states_per_eV_per_atom_in_ranges_from_the_fermi_level": {"−1.5 to 0 eV": 1.39, "−0.3 to 0 eV": 1.1, "0 to 0.3 eV": 0.82, "0 to 1.5 eV": 0.73}, "shares_at_the_fermi_level_percent": {"Nb 4d": 61, "V 3d": 14, "Fe 3d": 9, "the rest": 16}, "states_at_the_fermi_level_per_eV_per_atom_of_its_element": {"Nb 4d": 0.71, "V 3d": 0.97, "Fe 3d": 0.62}}, "ground_state": {"method": "r²SCAN", "program": "our DFT code", "energy_above_hull_meV_per_atom": 78, "magnetic_order": "antiferromagnetic"}, "notes_on_the_results": {"notes": ["Within 1.5 eV of the Fermi level the density of states, per eV and atom and averaged over about 0.1 eV, is highest (1.71) at −0.65 eV. Within 1.5 eV of the Fermi level it is lowest (0.45) at +1.10 eV."]}, "run_times": {"this_property": ["Our DFT code, r²SCAN single point with density of states (16 atoms, 6×6×6 k-mesh, 1,440-point k-mesh for the density of states, spin-polarised): 85 s on 16 vCPUs (AMD EPYC)."]}}